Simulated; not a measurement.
{"formula": "SrAg2NiF6", "space_group": "P2_1/c", "property": "effective masses", "method": {"name": "r²SCAN+U without spin–orbit coupling or phonons, as the bare bands' conductivity masses, averaged over each edge's carriers at 300 K", "program": "The DFT code and BoltzTraP2 26.3.1"}, "notes": ["A carrier's mass is the harmonic mean over directions.", "The distance to the next band is the least at one k-point, among the states within 0.1 eV of the edge.", "A density-of-states mass is that of one band with both spins which would hold as many carriers.", "The moments are held in their order, which a real crystal may have lost at 300 K. Another order, even of nearly the same energy, can halve or double a heavy mass.", "Values are capped at 50 mₑ. A heavier mass is only rough, and the interpolation's noise can make it far too light.", "These masses can depend strongly on the U, and with the same U two codes differed by a quarter in one of our tests. Real carriers in such a crystal may hop as small polarons, which are left out.", "Coordinates of k are in the reciprocal axes of the conventional cell.", "The remaining notes are on the crystal's structure and ground state.", "In our tests on five chlorides and bromides, the gap in r²SCAN with a U was up to 1.5 eV too narrow. We have tested no fluoride, whose gap may be several eV too narrow.", "r²SCAN+U can choose the wrong magnetic order, or give one to a crystal that really has none."], "caution": "Some of these results are doubtful; see the notes after them.", "structure": {"cell": {"a": 5.79, "b": 5.989, "c": 10.022, "beta": 123.95}, "sites": [["Ag", "4e", 0.2725, 0.059, 0.7518], ["Sr", "2a", 0, 0, 0], ["Ni", "2d", 0.5, 0, 0.5], ["F", "4e", 0.1535, 0.0567, 0.277], ["F", "4e", 0.2845, 0.6786, 0.0626], ["F", "4e", 0.4025, 0.2217, 0.072]], "relaxed_in": "r²SCAN+U (U = 2.4 eV on Ni)", "starting_structure": "a calculated one from the Alexandria database"}, "values": {"electron_mass_mₑ": 0.51, "electron_masses_by_direction_mₑ": {"along b": 0.5, "at 14° from a": 0.51, "at 14° from the normal to the ab plane": 0.53}, "electron_density_of_states_mass_mₑ": 0.38, "effective_density_of_conduction_states_at_300_K_per_cm3": 5.9e+18, "conduction_bottom_at": "Γ", "distance_to_the_next_conduction_band_of_its_spin_eV": 1.9, "distance_to_the_conduction_bottom_of_the_other_spin_eV": 0.03, "hole_mass_mₑ": 13, "hole_masses_by_direction_mₑ": {"along b": 7.5, "at 9° from a": 12, "at 9° from the normal to the ab plane": "over 50"}, "hole_density_of_states_mass_mₑ": 10, "effective_density_of_valence_states_at_300_K_per_cm3": 8.1e+20, "valence_top_at": "zone-boundary point k = (0.5, 0, 0)", "distance_to_the_next_valence_band_of_its_spin_eV": 0.0, "distance_to_the_valence_top_of_the_other_spin_eV": 0.01}, "ground_state": {"method": "r²SCAN+U", "program": "dft", "energy_above_hull_meV_per_atom": 62, "magnetic_order": "ferromagnetic", "kind_of_order_is_decided_in_this_method": false}, "notes_on_the_results": {"notes": ["Holes, whose edge lies at the zone-boundary point k = (0.5, 0, 0): 7.52 mₑ along b, 12.2 at 9° from a and 68 at 9° from the normal to the ab plane, with a harmonic mean of 13.0. Their density-of-states mass, that of one band with both spins which would hold as many carriers as all their valleys do, is 10.1 mₑ. At the edge's own wavevector, the next band of its spin lies 0.07 eV lower. Among the states within 0.1 eV of the edge, that vertical distance falls to zero. The other spin's edge lies about 0.01 eV lower.", "HSE06 puts the valence top at Γ, so the holes' masses may differ from these.", "The remaining notes are on the crystal's structure and ground state.", "The magnetic order is undecided, since the lowest states are too close to rank with confidence."], "on_the_method": {"known_error": "We have no test on magnets or on bands as narrow as its holes', whose masses depend strongly on the functional and the U, and whose real carriers often hop as small polarons."}}, "run_times": {"this_property": ["r²SCAN+U single point with band energies, 5 runs (20 atoms, 140 k-points, spin-polarised): from 32 s (bands at 63 k-points) to 1.7 min (bands at 320 k-points) on 16 vCPUs (AMD EPYC), summing to 5.7 min.", "BoltzTraP2, band interpolation and Boltzmann transport (20 atoms, 18 bands, 467 irreducible k-points): 12 s on 4 vCPUs (AMD EPYC).", "Together these used 91 vCPU-minutes."]}}